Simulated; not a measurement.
{"formula": "Cs2CeCl8", "space_group": "C2/m", "property": "electric field gradients and quadrupole couplings", "method": {"name": "r²SCAN+rVV10", "program": "dft", "known_error": "In our tests on 74 crystals, 83 quadrupole couplings of various elements lay typically 10% from the measured ones, and within 25% four times in five, though small ones can be far off."}, "notes": ["The gradients are for atoms at rest. Vzz is the tensor's principal value of largest size. A coupling is the size of eQVzz/h, for the isotope's tabulated quadrupole moment Q (Stone, IAEA, INDC(NDS)-0833, 2021). A site's number counts its element's sites in the structure's order.", "Spin–orbit coupling is left out, which can move the gradients at and beside Ce. In our tests it moved some heavy elements' by next to nothing, and Bi's in Bi₂Se₃ by over half.", "The remaining notes are on the crystal's structure and ground state.", "The gap of a halide in r²SCAN+rVV10 is typically 25 to 35% too narrow, by our tests."], "caution": "Some of these results are doubtful; see the notes after them.", "structure": {"cell": {"a": 13.066, "b": 7.225, "c": 8.792, "beta": 114.19}, "sites": [["Cs", "4i", 0.2674, 0, 0.7401], ["Ce", "2a", 0, 0, 0], ["Cl", "4i", 0.1711, 0, 0.3016], ["Cl", "4i", 0.4148, 0, 0.4555], ["Cl", "8j", 0.0931, 0.2539, 0.8905]], "relaxed_in": "r²SCAN+rVV10", "starting_structure": "a calculated one from the Alexandria database"}, "values": {"sites": {"Cs": {"Vzz_1e21_V_per_m2": -3.5, "asymmetry": 0.83, "isotope": "133Cs", "quadrupole_coupling_size_MHz": 0.291, "highest_NQR_line_MHz": 0.058}, "Ce": {"Vzz_1e21_V_per_m2": 7.79, "asymmetry": 0.21}, "Cl1": {"Vzz_1e21_V_per_m2": 5.15, "asymmetry": 0.08, "Vzz_axis": "towards a neighbouring Ce", "isotope": "35Cl", "quadrupole_coupling_size_MHz": 10.2, "highest_NQR_line_MHz": 5.09}, "Cl2": {"Vzz_1e21_V_per_m2": 53.0, "asymmetry": 0.02, "Vzz_axis": "towards a neighbouring Cl", "isotope": "35Cl", "quadrupole_coupling_size_MHz": 105, "highest_NQR_line_MHz": 52.4}, "Cl3": {"Vzz_1e21_V_per_m2": 2.86, "asymmetry": 0.08, "Vzz_axis": "towards a neighbouring Ce", "isotope": "35Cl", "quadrupole_coupling_size_MHz": 5.65, "highest_NQR_line_MHz": 2.83}}}, "ground_state": {"method": "r²SCAN+rVV10", "program": "dft", "energy_above_hull_meV_per_atom": 45, "magnetic_order": "none"}, "notes_on_the_results": {"notes": ["By Löwdin's projections, Cl1's p orbital along the axis of Vzz holds 1.72 electrons, and the two across it 1.84 each on average; Cl2's p orbital along the axis of Vzz holds 1.09 electrons, and the two across it 1.96 each on average; Cl3's p orbital along the axis of Vzz holds 1.72 electrons, and the two across it 1.82 each on average. These counts move charge from anions to cations, so they compare only between sites with like neighbours, and to about 0.03 electron. In our tests such counts followed large changes of a gradient, but not always those of about 10%.", "Where the asymmetry is near 1, Vzz's sign and axis say little."]}, "run_times": {"this_property": ["r²SCAN+rVV10 single point with electric field gradients (11 atoms, 100 k-points): 16 s on 16 vCPUs (AMD EPYC).", "r²SCAN+rVV10 single point (11 atoms, 100 k-points): 12 s on 16 vCPUs (AMD EPYC).", "Together these used 7.5 vCPU-minutes."]}}